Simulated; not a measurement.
{"formula": "HfZr2Ni4Sb4", "space_group": "I-42m", "property": "band gap under pressure", "method": {"name": "r²SCAN, from cells of slightly less and more volume with the shape and atoms relaxed, at 0 K", "program": "dft", "known_error": "In our tests of r²SCAN on nine mostly stiff crystals without moments, the gap's dE/d ln V was on average 1.0 eV from the measured one and its dE/dP 7 meV per GPa, though a soft crystal's error per GPa can be many times that."}, "notes": ["The slopes leave out spin–orbit coupling, which can change them."], "caution": "Some of these results are doubtful; see the notes after them.", "values": {"gap_slope_with_pressure_meV_per_GPa": 2.1, "gap_slope_with_log_volume_eV": -0.25, "least_direct_gap_slope_with_log_volume_eV": -0.09, "hydrostatic_bulk_modulus_GPa": 119}, "structure": {"cell": {"a": 6.059, "c": 11.991}, "sites": [["Hf", "2a", 0, 0, 0], ["Zr", "4d", 0, 0.5, 0.25], ["Ni", "8i", 0.239, 0.239, 0.1283], ["Sb", "4c", 0, 0.5, 0], ["Sb", "4e", 0, 0, 0.2624]], "relaxed_in": "r²SCAN", "starting_structure": "a calculated one from the Open Quantum Materials Database"}, "ground_state": {"method": "r²SCAN", "program": "dft", "energy_above_hull_meV_per_atom": 1, "band_gap_eV": 0.77, "band_gap_with_spin_orbit_eV": 0.76, "magnetic_order": "none"}, "notes_on_the_results": {"notes": ["With 2% less and more volume (steps of 0.02 in ln V), and the shape and atoms relaxed, the pressure changes by +2.48 and −2.27 GPa, which is a bulk modulus of 119 GPa. Each 1% of volume changes a by 0.33% and c by 0.35%.", "The r²SCAN gap changes by +4 meV when squeezed and by −6 meV when stretched, so dE/d ln V is −0.25 eV and dE/dP is 2.1 meV per GPa.", "The least direct gap changes by +1 meV when squeezed and by −2 meV when stretched, so its dE/d ln V is −0.09 eV and its dE/dP is 0.8 meV per GPa.", "A slope of under 1 eV in the volume is within the method's error, so even its sign is unsure.", "The remaining notes are on the crystal's structure and ground state.", "Without spin–orbit coupling, a narrow gap in r²SCAN of a compound of Sb, Te, Hg or Tl can be too wide as well as too narrow."]}, "run_times": {"this_property": ["r²SCAN relaxation in a fixed cell, 5 runs (11 atoms, 200 k-points): from 9 s (2 steps) to 24 s (4 steps) on 16 vCPUs (AMD EPYC), summing to 75 s.", "r²SCAN single point with band energies, 3 runs (11 atoms, 5×5×5 k-mesh): from 30 s (bands at 34 k-points) to 31 s (bands at 40 k-points) on 4 vCPUs (AMD EPYC), summing to 92 s.", "Together these used 26 vCPU-minutes."]}}